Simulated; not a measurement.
{"pair": "La–Ir", "atomic_numbers": [57, 77], "series": ["Short-range repulsion between La and another atom", "Short-range repulsion between Ir and another atom"], "about": "The energy of two neutral atoms as they're pushed together, over that of the separate atoms in the same method. It sets how an ion scatters and slows in plasma etching, sputtering and implantation. Each value is that of the lowest electronic state found with the nuclei at rest. A real collision can be too fast to stay in that state, and can eject electrons, and in a solid the neighbours change the last few eV.", "method": "All-electron calculations in PySCF, spin-unrestricted, with scalar relativity (spin-free X2C), Gaussian nuclei, density fitting and no spin–orbit coupling. The basis is Dyall's uncontracted all-electron triple-zeta one, to which we added even-tempered diffuse functions, and d and f functions in its gaps. It has no counterpoise correction. Of the functionals, r²SCAN is the main one, and only ωB97M-V has a term for dispersion.", "search": "At each distance r²SCAN searched the spins and the numbers of filled σ, π, δ and φ orbitals, in the like double-zeta basis, with real orbitals and the symmetry C2v. It moved one electron at a time, tried the neighbouring distances' configurations and orbitals, and tried opposite spins on the two atoms. The other methods ranked up to twelve of its configurations within 2 eV of its lowest, in that basis. Its own lowest few and each of theirs were then run in the triple-zeta basis, where each method gives its lowest. They all start from r²SCAN's orbitals, so they can miss a state that it puts higher or lacks, as where Hartree–Fock would part the two spins further, or slide into another of the same symmetry. No solution's stability was tested, so one may be a saddle point, and too high. For each free atom, up to eight within 2 eV were run in every method. A d-block atom was also run from every high-spin filling of its s and d orbitals, and of their hybrids. Under about 100 eV, Hartree–Fock then made a like search of its own for the pair, and gives the lower of its two results. MP2 and CCSD(T) weren't run on that search's states.", "formulas": "ZBL, Kr–C and Molière aren't calculations of this pair. They're the general screened Coulomb formulas that simulators of sputtering and implantation use, with the last two on Firsov's screening length, as in SDTrimSP's manual (Mutzke et al., report IPP 2019-02).", "numerical_checks": "A sample of 89 pairs was searched again, about twice as widely. Atoms with open d shells are the hardest to search, and there is one such atom in 39 of those pairs, and two in 14. Of the sample's 1845 distances, the second search was over 0.05 eV lower at 5 (at worst by 0.08 eV, for Mg–La at 2.2 Å, or 4% of its energy of 2.11 eV), and the first at 4 (at worst by 0.12 eV, for Br–Zr at 2 Å, or 7.1% of its energy of -1.67 eV). At 24 test geometries of 12 pairs, a much finer grid, exact integrals on the same density, and dropping fewer nearly dependent functions each moved r²SCAN's repulsion by at most 0.004 eV, and at most 0.7%.", "lab_check": "This sort of pair hasn't been checked against measurements, which we have only for pairs of noble gases. Pairs of noble gases missed our check against 26 curves of 14 pairs, which were fitted to the scattering of fast beams between 1954 and 1974, and mostly come from one review (Leonas, Sov. Phys. Usp. 15, 266 (1973)). At the middles of those curves, from 0.4 to 78 eV, r²SCAN's closest approach is off by a mean 5.4% (the mark was 5%, the signed mean is +3.7% and the worst 13%), CCSD(T)'s by 5.4% and the ZBL formula's by 9.7%. In its changes between pairs, of a mean 0.61 Å, r²SCAN is off by 21% (the mark was a third), with the right sign in 219 of the 222 over 0.1 Å.", "doubts": ["All the methods lack spin–orbit coupling, which is strong in Ir. In rough tests of six pairs with W, Pt, Pb or Bi (smeared r²SCAN without spin, in the double-zeta basis), it raised the repulsion by 8 to 48% at 2 to 5 eV, and moved it by up to 5% near 35 eV, and by at most 0.6% over 200 eV. So the last few eV are probably too low, and the free atom's spin needn't be the real one's.", "Some of these results are doubtful; see the notes after them."], "free_atoms_in_r²SCAN": {"La": {"spin": 3, "highest_filled_level_eV": -2.94, "spin_in_other_methods": {"LDA": 1, "PBE0": 1, "ωB97M-V": 1}}, "Ir": {"spin": 3, "highest_filled_level_eV": -5.71}}, "energies_eV": [{"distance_Å": 0.4, "r²SCAN": 9053.9, "LDA": 9032.6, "PBE0": 9049.3, "ωB97M-V": 9053.5, "Hartree–Fock": 9064.9, "ZBL": 10257.7, "Kr–C": 8814.7, "Molière": 10757.5}, {"distance_Å": 0.45, "r²SCAN": 6309.3, "LDA": 6291.9, "PBE0": 6306.7, "ωB97M-V": 6310.4, "Hartree–Fock": 6322.4, "ZBL": 7209.8, "Kr–C": 6109.8, "Molière": 7742.1}, {"distance_Å": 0.5, "r²SCAN": 4547.1, "LDA": 4531.5, "PBE0": 4545.7, "ωB97M-V": 4549.0, "Hartree–Fock": 4563.2, "ZBL": 5184.4, "Kr–C": 4332.0, "Molière": 5654.8}, {"distance_Å": 0.6, "r²SCAN": 2504.6, "LDA": 2491.5, "PBE0": 2504.4, "ωB97M-V": 2507.1, "Hartree–Fock": 2524.7, "ZBL": 2826.1, "Kr–C": 2297.1, "Molière": 3113.7}, {"distance_Å": 0.7, "r²SCAN": 1430.6, "LDA": 1419.8, "PBE0": 1431.3, "ωB97M-V": 1433.3, "Hartree–Fock": 1451.5, "ZBL": 1624.3, "Kr–C": 1284.3, "Molière": 1766.4}, {"distance_Å": 0.8, "r²SCAN": 852.7, "LDA": 844.0, "PBE0": 853.6, "ωB97M-V": 855.2, "Hartree–Fock": 870.3, "ZBL": 971.5, "Kr–C": 745.3, "Molière": 1023.4}, {"distance_Å": 0.9, "r²SCAN": 521.8, "LDA": 513.6, "PBE0": 522.1, "ωB97M-V": 523.4, "Hartree–Fock": 537.3, "ZBL": 599.9, "Kr–C": 444.1, "Molière": 602.4}, {"distance_Å": 1.0, "r²SCAN": 318.8, "LDA": 312.1, "PBE0": 319.2, "ωB97M-V": 320.1, "Hartree–Fock": 332.5, "ZBL": 380.6, "Kr–C": 269.8, "Molière": 359.1}, {"distance_Å": 1.1, "r²SCAN": 194.2, "LDA": 188.7, "PBE0": 194.6, "ωB97M-V": 195.2, "Hartree–Fock": 205.4, "ZBL": 247.3, "Kr–C": 166.3, "Molière": 216.2}, {"distance_Å": 1.2, "r²SCAN": 117.5, "LDA": 113.1, "PBE0": 117.9, "ωB97M-V": 118.4, "Hartree–Fock": 127.0, "ZBL": 164.2, "Kr–C": 103.6, "Molière": 131.2}, {"distance_Å": 1.3, "r²SCAN": 70.04, "LDA": 66.21, "PBE0": 70.41, "ωB97M-V": 70.8, "Hartree–Fock": 78.18, "ZBL": 111.1, "Kr–C": 65.12, "Molière": 80.23}, {"distance_Å": 1.4, "r²SCAN": 40.26, "LDA": 36.89, "PBE0": 40.62, "ωB97M-V": 41.01, "Hartree–Fock": 47.58, "ZBL": 76.54, "Kr–C": 41.21, "Molière": 49.34}, {"distance_Å": 1.5, "r²SCAN": 21.45, "LDA": 18.4, "PBE0": 21.81, "ωB97M-V": 22.22, "Hartree–Fock": 28.23, "ZBL": 53.57, "Kr–C": 26.23, "Molière": 30.5}, {"distance_Å": 1.6, "r²SCAN": 9.566, "LDA": 6.743, "PBE0": 9.944, "ωB97M-V": 10.39, "Hartree–Fock": 16.01, "ZBL": 38.02, "Kr–C": 16.77, "Molière": 18.94}, {"distance_Å": 1.8, "r²SCAN": -2.353, "LDA": -4.876, "PBE0": -1.917, "ωB97M-V": -1.366, "Hartree–Fock": 3.868, "ZBL": 19.85, "Kr–C": 6.943, "Molière": 7.383}, {"distance_Å": 2.0, "r²SCAN": -6.345, "LDA": -8.703, "PBE0": -5.867, "ωB97M-V": -5.229, "Hartree–Fock": -0.075, "ZBL": 10.77, "Kr–C": 2.911, "Molière": 2.914}], "closest_approach": {"about": "The turning point of a head-on collision with that energy in the centre-of-mass frame, by interpolating each method's energies.", "values": [{"energy_eV": 1, "distance_Å": {"r²SCAN": 1.719, "LDA": 1.674, "PBE0": 1.727, "ωB97M-V": 1.737, "Hartree–Fock": 1.887, "ZBL": 2.855, "Kr–C": 2.249, "Molière": 2.233}, "formulas'_errors_in_%_of_r²SCAN's_distance": {"ZBL": 66.1, "Kr–C": 30.9, "Molière": 29.9}, "of_the_methods_but_Hartree–Fock": {"spread_in_%_of_r²SCAN's_distance": 3.7, "against_ZBL": "all stop the atoms closer together"}}, {"energy_eV": 3, "distance_Å": {"r²SCAN": 1.684, "LDA": 1.646, "PBE0": 1.691, "ωB97M-V": 1.699, "Hartree–Fock": 1.822, "ZBL": 2.448, "Kr–C": 1.993, "Molière": 1.994}, "formulas'_errors_in_%_of_r²SCAN's_distance": {"ZBL": 45.3, "Kr–C": 18.3, "Molière": 18.4}, "of_the_methods_but_Hartree–Fock": {"spread_in_%_of_r²SCAN's_distance": 3.2, "against_ZBL": "all stop the atoms closer together"}}, {"energy_eV": 10, "distance_Å": {"r²SCAN": 1.595, "LDA": 1.567, "PBE0": 1.599, "ωB97M-V": 1.604, "Hartree–Fock": 1.678, "ZBL": 2.025, "Kr–C": 1.717, "Molière": 1.735}, "formulas'_errors_in_%_of_r²SCAN's_distance": {"ZBL": 26.9, "Kr–C": 7.6, "Molière": 8.8}, "of_the_methods_but_Hartree–Fock": {"spread_in_%_of_r²SCAN's_distance": 2.4, "against_ZBL": "all stop the atoms closer together"}}, {"energy_eV": 30, "distance_Å": {"r²SCAN": 1.449, "LDA": 1.432, "PBE0": 1.451, "ωB97M-V": 1.453, "Hartree–Fock": 1.489, "ZBL": 1.671, "Kr–C": 1.47, "Molière": 1.503}, "formulas'_errors_in_%_of_r²SCAN's_distance": {"ZBL": 15.4, "Kr–C": 1.5, "Molière": 3.8}, "of_the_methods_but_Hartree–Fock": {"spread_in_%_of_r²SCAN's_distance": 1.4, "against_ZBL": "all stop the atoms closer together"}}, {"energy_eV": 100, "distance_Å": {"r²SCAN": 1.232, "LDA": 1.223, "PBE0": 1.232, "ωB97M-V": 1.233, "Hartree–Fock": 1.249, "ZBL": 1.328, "Kr–C": 1.208, "Molière": 1.255}, "formulas'_errors_in_%_of_r²SCAN's_distance": {"ZBL": 7.8, "Kr–C": -2.0, "Molière": 1.9}, "of_the_methods_but_Hartree–Fock": {"spread_in_%_of_r²SCAN's_distance": 0.8, "against_ZBL": "all stop the atoms closer together"}}, {"energy_eV": 300, "distance_Å": {"r²SCAN": 1.012, "LDA": 1.008, "PBE0": 1.013, "ωB97M-V": 1.013, "Hartree–Fock": 1.021, "ZBL": 1.055, "Kr–C": 0.978, "Molière": 1.035}, "formulas'_errors_in_%_of_r²SCAN's_distance": {"ZBL": 4.2, "Kr–C": -3.3, "Molière": 2.3}, "of_the_methods_but_Hartree–Fock": {"spread_in_%_of_r²SCAN's_distance": 0.5, "against_ZBL": "all stop the atoms closer together"}}, {"energy_eV": 1000, "distance_Å": {"r²SCAN": 0.769, "LDA": 0.767, "PBE0": 0.769, "ωB97M-V": 0.769, "Hartree–Fock": 0.772, "ZBL": 0.794, "Kr–C": 0.745, "Molière": 0.804}, "formulas'_errors_in_%_of_r²SCAN's_distance": {"ZBL": 3.3, "Kr–C": -3.0, "Molière": 4.7}, "of_the_methods_but_Hartree–Fock": {"spread_in_%_of_r²SCAN's_distance": 0.3, "against_ZBL": "all stop the atoms closer together"}}, {"energy_eV": 3000, "distance_Å": {"r²SCAN": 0.569, "LDA": 0.568, "PBE0": 0.569, "ωB97M-V": 0.569, "Hartree–Fock": 0.57, "ZBL": 0.59, "Kr–C": 0.557, "Molière": 0.606}, "formulas'_errors_in_%_of_r²SCAN's_distance": {"ZBL": 3.7, "Kr–C": -2.1, "Molière": 6.6}, "of_the_methods_but_Hartree–Fock": {"spread_in_%_of_r²SCAN's_distance": 0.2, "against_ZBL": "all stop the atoms closer together"}}]}, "momentum_transfer_cross_section": {"about": "The classical scattering integral of 1 − cos θ over the impact area, at that energy in the centre-of-mass frame, by our own quadrature. A calculated curve counts only where it's positive, so the pair's attraction is left out. The nuclear stopping is the energy that the moving atom loses to one at rest, integrated over the impact area, and so is that area times half its loss in a head-on collision. It's for the elements' mean masses, and leaves out electronic stopping.", "values": [{"energy_eV": 100, "area_Å²": {"r²SCAN": 5.35, "LDA": 5.27, "PBE0": 5.35, "ωB97M-V": 5.36, "Hartree–Fock": 5.51, "ZBL": 6.34, "Kr–C": 5.15, "Molière": 5.49}, "formulas'_errors_in_%_of_r²SCAN's_area": {"ZBL": 18.6, "Kr–C": -3.7, "Molière": 2.8}, "nuclear_stopping": {"La on Ir": {"energy_in_the_laboratory_eV": 172, "eV_Å²": {"r²SCAN": 448.0, "ZBL": 532.0}}, "Ir on La": {"energy_in_the_laboratory_eV": 238, "eV_Å²": {"r²SCAN": 621.0, "ZBL": 736.0}}}}, {"energy_eV": 300, "area_Å²": {"r²SCAN": 3.71, "LDA": 3.68, "PBE0": 3.71, "ωB97M-V": 3.72, "Hartree–Fock": 3.78, "ZBL": 4.06, "Kr–C": 3.46, "Molière": 3.82}, "formulas'_errors_in_%_of_r²SCAN's_area": {"ZBL": 9.4, "Kr–C": -6.8, "Molière": 2.9}, "nuclear_stopping": {"La on Ir": {"energy_in_the_laboratory_eV": 517, "eV_Å²": {"r²SCAN": 934.0, "ZBL": 1020.0}}, "Ir on La": {"energy_in_the_laboratory_eV": 715, "eV_Å²": {"r²SCAN": 1290.0, "ZBL": 1410.0}}}}, {"energy_eV": 1000, "area_Å²": {"r²SCAN": 2.23, "LDA": 2.22, "PBE0": 2.23, "ωB97M-V": 2.24, "Hartree–Fock": 2.26, "ZBL": 2.36, "Kr–C": 2.07, "Molière": 2.38}, "formulas'_errors_in_%_of_r²SCAN's_area": {"ZBL": 5.8, "Kr–C": -7.2, "Molière": 6.7}, "nuclear_stopping": {"La on Ir": {"energy_in_the_laboratory_eV": 1723, "eV_Å²": {"r²SCAN": 1870.0, "ZBL": 1980.0}}, "Ir on La": {"energy_in_the_laboratory_eV": 2384, "eV_Å²": {"r²SCAN": 2590.0, "ZBL": 2740.0}}}}, {"energy_eV": 3000, "area_Å²": {"r²SCAN": 1.27, "LDA": 1.26, "PBE0": 1.27, "ωB97M-V": 1.27, "Hartree–Fock": 1.27, "ZBL": 1.35, "Kr–C": 1.2, "Molière": 1.42}, "formulas'_errors_in_%_of_r²SCAN's_area": {"ZBL": 6.5, "Kr–C": -5.4, "Molière": 11.9}, "nuclear_stopping": {"La on Ir": {"energy_in_the_laboratory_eV": 5168, "eV_Å²": {"r²SCAN": 3190.0, "ZBL": 3390.0}}, "Ir on La": {"energy_in_the_laboratory_eV": 7151, "eV_Å²": {"r²SCAN": 4410.0, "ZBL": 4690.0}}}}]}, "electronic_states": {"about": "In r²SCAN. The screening is the energy as a share of the bare nuclei's repulsion. The spin is the excess of electrons with one spin over those with the other, or 2S. Where S² is well over S(S + 1), the determinant mixes several spin states, and its spin needn't be the true ground state's. Other methods' spins are given where their lowest configuration's differs. A dipole is positive if the second atom's end is. The next configuration's energy is over the lowest's, and is given only where one that was run lies within 1 eV. It has to differ in its numbers of σ, π, δ or φ electrons, or of doubly filled orbitals.", "values": [{"distance_Å": 0.4, "screening": 0.0573, "electrons": "46 σ, 55 π, 25 δ, 8 φ", "spin": 2, "S²": 2.02, "highest_filled_level_eV": -4.22, "dipole_D": -4.02, "next_configuration_eV": 0.06, "starts_tried": 21}, {"distance_Å": 0.45, "screening": 0.0449, "electrons": "46 σ, 54 π, 26 δ, 8 φ", "spin": 4, "S²": 6.01, "highest_filled_level_eV": -4.29, "dipole_D": -3.6, "next_configuration_eV": 0.89, "starts_tried": 22}, {"distance_Å": 0.5, "screening": 0.036, "electrons": "46 σ, 53 π, 27 δ, 8 φ", "spin": 2, "S²": 2.01, "highest_filled_level_eV": -3.51, "dipole_D": -1.68, "spin_in_other_methods": {"LDA": 0}, "next_configuration_eV": 0.24, "starts_tried": 20}, {"distance_Å": 0.6, "screening": 0.0238, "electrons": "46 σ, 54 π, 26 δ, 8 φ", "spin": 4, "S²": 6.01, "highest_filled_level_eV": -4.2, "dipole_D": -4.14, "spin_in_other_methods": {"LDA": 2, "PBE0": 2, "ωB97M-V": 2, "Hartree–Fock": 2}, "next_configuration_eV": 0.0, "starts_tried": 26}, {"distance_Å": 0.7, "screening": 0.0158, "electrons": "46 σ, 56 π, 26 δ, 6 φ", "spin": 4, "S²": 6.02, "highest_filled_level_eV": -3.48, "dipole_D": -3.43, "next_configuration_eV": 0.78, "starts_tried": 34}, {"distance_Å": 0.8, "screening": 0.0108, "electrons": "47 σ, 56 π, 26 δ, 5 φ", "spin": 4, "S²": 6.01, "highest_filled_level_eV": -2.13, "dipole_D": -0.14, "next_configuration_eV": 0.28, "starts_tried": 29}, {"distance_Å": 0.9, "screening": 0.00743, "electrons": "50 σ, 56 π, 24 δ, 4 φ", "spin": 0, "S²": 0.0, "highest_filled_level_eV": -3.13, "dipole_D": 2.06, "spin_in_other_methods": {"Hartree–Fock": 2}, "next_configuration_eV": 0.32, "starts_tried": 18}, {"distance_Å": 1.0, "screening": 0.00504, "electrons": "50 σ, 56 π, 24 δ, 4 φ", "spin": 0, "S²": 0.0, "highest_filled_level_eV": -3.4, "dipole_D": -1.53, "starts_tried": 14}, {"distance_Å": 1.1, "screening": 0.00338, "electrons": "50 σ, 56 π, 24 δ, 4 φ", "spin": 0, "S²": 0.0, "highest_filled_level_eV": -3.34, "dipole_D": -3.78, "starts_tried": 12}, {"distance_Å": 1.2, "screening": 0.00223, "electrons": "50 σ, 56 π, 24 δ, 4 φ", "spin": 0, "S²": 0.0, "highest_filled_level_eV": -3.24, "dipole_D": -4.9, "starts_tried": 37}, {"distance_Å": 1.3, "screening": 0.00144, "electrons": "50 σ, 56 π, 24 δ, 4 φ", "spin": 0, "S²": 0.0, "highest_filled_level_eV": -3.17, "dipole_D": -5.44, "next_configuration_eV": 0.94, "starts_tried": 37}, {"distance_Å": 1.4, "screening": 0.000892, "electrons": "50 σ, 56 π, 24 δ, 4 φ", "spin": 0, "S²": 0.0, "highest_filled_level_eV": -3.13, "dipole_D": -5.66, "next_configuration_eV": 0.88, "starts_tried": 37}, {"distance_Å": 1.5, "screening": 0.000509, "electrons": "50 σ, 56 π, 24 δ, 4 φ", "spin": 0, "S²": 0.0, "highest_filled_level_eV": -3.13, "dipole_D": -5.74, "next_configuration_eV": 0.9, "starts_tried": 37}, {"distance_Å": 1.6, "screening": 0.000242, "electrons": "50 σ, 56 π, 24 δ, 4 φ", "spin": 0, "S²": 0.0, "highest_filled_level_eV": -3.19, "dipole_D": -5.77, "next_configuration_eV": 0.93, "starts_tried": 37}, {"distance_Å": 1.8, "screening": -6.7e-05, "electrons": "50 σ, 56 π, 24 δ, 4 φ", "spin": 0, "S²": 0.0, "highest_filled_level_eV": -3.43, "dipole_D": -5.92, "starts_tried": 38}, {"distance_Å": 2.0, "screening": -0.000201, "electrons": "50 σ, 56 π, 24 δ, 4 φ", "spin": 0, "S²": 0.0, "highest_filled_level_eV": -3.77, "dipole_D": -6.29, "starts_tried": 38}]}, "convergence_with_the_basis": [{"distance_Å": 0.6, "r²SCAN_eV": {"double_zeta": 2555.5, "triple_zeta": 2504.6, "quadruple_zeta": 2488.9}, "triple_over_quadruple_in_%": 0.6}, {"distance_Å": 1.0, "r²SCAN_eV": {"double_zeta": 326.6, "triple_zeta": 318.8, "quadruple_zeta": 315.9}, "triple_over_quadruple_in_%": 0.9}, {"distance_Å": 1.5, "r²SCAN_eV": {"double_zeta": 22.32, "triple_zeta": 21.45, "quadruple_zeta": 21.02}, "triple_over_quadruple_in_%": 2.1}, {"distance_Å": 1.6, "r²SCAN_eV": {"double_zeta": 10.12, "triple_zeta": 9.566, "quadruple_zeta": 9.263}, "triple_over_quadruple_in_%": 3.3}], "against_VASP": {"about": "How close VASP's PAW files can come. These are other runs than those above: r²SCAN without spin and with Fermi smearing of 0.3 eV, for the pair and its atoms, so that both codes treat spin and occupations alike. The values are free energies. VASP had its PBE-made files, a cubic box of 11 Å and the stated cutoff. Its error is against PySCF with all electrons, and includes those of its frozen cores, its overlapping spheres, its cutoff and its box, and that of PySCF's basis. The box's reached 3.5% in tests with Cs, at 3 eV. VASP's error is given as a percentage only where the all-electron repulsion is over 3 eV. A null is a run that didn't converge or finish, as VASP's may not where its spheres overlap far.", "values": [{"distance_Å": 1.1, "all_electrons_eV": 193.7, "VASP_eV": {"La_s and Ir at 400 eV": 139.2, "La and Ir at 400 eV": 127.9, "La_GW and Ir_sv_GW at 900 eV": 189.9}, "error_in_%": {"La_s and Ir at 400 eV": -28.2, "La and Ir at 400 eV": -34.0, "La_GW and Ir_sv_GW at 900 eV": -2.0}}, {"distance_Å": 1.2, "all_electrons_eV": 117.0, "VASP_eV": {"La_s and Ir at 400 eV": 98.48, "La and Ir at 400 eV": 88.95, "La_GW and Ir_sv_GW at 900 eV": 119.3}, "error_in_%": {"La_s and Ir at 400 eV": -15.8, "La and Ir at 400 eV": -24.0, "La_GW and Ir_sv_GW at 900 eV": 1.9}}, {"distance_Å": 1.3, "all_electrons_eV": 69.5, "VASP_eV": {"La_s and Ir at 400 eV": 69.4, "La and Ir at 400 eV": 60.98, "La_GW and Ir_sv_GW at 900 eV": 72.23}, "error_in_%": {"La_s and Ir at 400 eV": -0.1, "La and Ir at 400 eV": -12.3, "La_GW and Ir_sv_GW at 900 eV": 3.9}}, {"distance_Å": 1.4, "all_electrons_eV": 39.71, "VASP_eV": {"La_s and Ir at 400 eV": 47.68, "La and Ir at 400 eV": 39.38, "La_GW and Ir_sv_GW at 900 eV": 41.48}, "error_in_%": {"La_s and Ir at 400 eV": 20.1, "La and Ir at 400 eV": -0.8, "La_GW and Ir_sv_GW at 900 eV": 4.5}}, {"distance_Å": 1.5, "all_electrons_eV": 20.9, "VASP_eV": {"La_s and Ir at 400 eV": 30.75, "La and Ir at 400 eV": 22.84, "La_GW and Ir_sv_GW at 900 eV": 21.73}, "error_in_%": {"La_s and Ir at 400 eV": 47.1, "La and Ir at 400 eV": 9.3, "La_GW and Ir_sv_GW at 900 eV": 4.0}}, {"distance_Å": 1.6, "all_electrons_eV": 9.027, "VASP_eV": {"La_s and Ir at 400 eV": 17.77, "La and Ir at 400 eV": 11.01, "La_GW and Ir_sv_GW at 900 eV": 9.268}, "error_in_%": {"La_s and Ir at 400 eV": 96.9, "La and Ir at 400 eV": 21.9, "La_GW and Ir_sv_GW at 900 eV": 2.7}}, {"distance_Å": 1.8, "all_electrons_eV": -2.855, "VASP_eV": {"La_s and Ir at 400 eV": 1.713, "La and Ir at 400 eV": -1.94, "La_GW and Ir_sv_GW at 900 eV": -2.963}}, {"distance_Å": 2.0, "all_electrons_eV": -6.823, "VASP_eV": {"La_s and Ir at 400 eV": -5.258, "La and Ir at 400 eV": -6.508, "La_GW and Ir_sv_GW at 900 eV": -6.894}}, {"distance_Å": 2.2, "all_electrons_eV": -7.543, "VASP_eV": {"La_s and Ir at 400 eV": -7.195, "La and Ir at 400 eV": -7.427, "La_GW and Ir_sv_GW at 900 eV": -7.554}}, {"distance_Å": 2.4, "all_electrons_eV": -7.039, "VASP_eV": {"La_s and Ir at 400 eV": -6.97, "La and Ir at 400 eV": -6.98, "La_GW and Ir_sv_GW at 900 eV": -7.019}}]}, "notes_on_the_results": {"doubts": ["ωB97M-V puts the free La atom's configuration that is lowest in r²SCAN 0.3 eV over another. So the two methods' curves end in unlike atoms, and r²SCAN's last few eV are less sure, as are the formulas' errors against them.", "It has no MP2 or CCSD(T), since these atoms' levels have no common gap under which to freeze their cores and leave few enough electrons."]}, "run_times": ["a free atom's levels in PySCF, in r²SCAN and then Hartree–Fock, to choose its frozen core, 2 runs (1 atoms): 10 to 38 s each on 16 vCPUs (AMD EPYC).", "all-electron runs of a free atom in PySCF: a search of its configurations in r²SCAN, and then LDA, PBE0, ωB97M-V, Hartree–Fock, 2 runs (1 atoms): 190 to 307 s each on 16 vCPUs (AMD EPYC).", "all-electron runs of the pair at each distance in PySCF: a search of its configurations in r²SCAN, and then LDA, PBE0, ωB97M-V, Hartree–Fock (2 atoms): 13,651 s on 32 vCPUs (AMD EPYC).", "a search of the pair's configurations, in all-electron Hartree–Fock in PySCF (2 atoms): 6,557 s on 32 vCPUs (AMD EPYC).", "all-electron runs of a free atom in PySCF, from each high-spin filling of its s and d orbitals: r²SCAN, LDA, PBE0, ωB97M-V, Hartree–Fock, 2 runs (1 atoms): 366 to 792 s each on 16 vCPUs (AMD EPYC, Intel Xeon).", "all-electron r²SCAN single points without spin in PySCF, of the pair and its atoms (2 atoms): 648 s on 16 vCPUs (AMD EPYC)."]}